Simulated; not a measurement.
{"formula": "TiTa3Ir4", "space_group": "P4/mmm", "property": "Bader charges", "method": {"name": "r²SCAN, with Bader's analysis of the density", "program": "our DFT code", "known_error": "In our tests on over 100 crystals, our DFT code's and VASP's mean charges of an element differed by 0.01 e in the median, and by about 0.3 e at most, in perchlorates, where our DFT code's match a calculation with all the electrons."}, "notes": ["Sites are numbered by element in the order of the structure's list, and are given only where an element's atoms differ by 0.05 e or more.", "A Bader charge is not an oxidation state: in a salt it's usually smaller, and in an alloy it also counts how the atoms share the space.", "Our own script averages the atoms' charges, and gives any maximum of the density on a bond between two like atoms of a non-metal or metalloid to those atoms.", "Electrons between the atoms, as in an electride, count as an atom's unless the density has a maximum there.", "The values leave out spin–orbit coupling."], "structure": {"cell": {"a": 2.886, "c": 14.957}, "sites": [["Ti", "1a", 0, 0, 0], ["Ta", "1b", 0, 0, 0.5], ["Ta", "2g", 0, 0, 0.244], ["Ir", "2h", 0.5, 0.5, 0.1129], ["Ir", "2h", 0.5, 0.5, 0.3727]], "relaxed_in": "r²SCAN", "starting_structure": "a calculated one from the Alexandria database"}, "values": {"mean_charges_e": {"Ti": 1.55, "Ta": 1.3, "Ir": -1.36}, "charges_of_unlike_sites_e": {"Ir1": -1.41, "Ir2": -1.31}, "mean_basin_volumes_Å3": {"Ti": 8.5, "Ta": 13.0, "Ir": 19.3}}, "ground_state": {"method": "r²SCAN", "program": "our DFT code", "energy_above_hull_meV_per_atom": 10, "magnetic_order": "none"}, "run_times": {"this_property": ["Our DFT code, r²SCAN single point with Bader charges (8 atoms, 864 k-points): 23 s on 4 vCPUs (AMD EPYC)."]}}